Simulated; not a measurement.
{"step": "CoHCl* → CoCl* + H*", "face": "CoAl(110)", "about": "Part of a network of reactions for the thermal atomic layer deposition of CoAl on itself. The slab was cut from the crystal at rev-vdW-DF2's lattice (a = 2.839 Å), and is 6.2 Å thick, with its lowest 50% of atoms held and Al and Co outermost. It's the face that NiAl and RhAl have lowest in rev-vdW-DF2, and its surface energy is 5% above that of CoAl's own lowest, (210), at the middle of the film's range of chemical potentials. In rev-vdW-DF2's tests of this slab with Cl, CO and an adatom, a finer k-mesh than the energies' moved an energy of adsorption by up to 0.02 eV (0.8%), a wider cell (where the site was the same) by 0.006 eV (0.3%), and more held layers by 0.04 eV (1.9%), where the percentages are of those energies' mean size. The clean slab has no moment in rev-vdW-DF2, but r²SCAN+rVV10 has a magnetic state that is 41 meV an atom lower, which isn't used.", "method": "Plane-wave PAW DFT in our DFT code. rev-vdW-DF2 made the structures and vibrations, from starts that learned potentials proposed, and r²SCAN+rVV10, optB88-vdW and RPBE are single points on those structures. optB88-vdW is close kin to rev-vdW-DF2, so their agreement shows little, and RPBE has no dispersion, so it binds large fragments too weakly. A star marks what is adsorbed. Each fragment is alone in its cell on a clean face, where a film that grows is crowded and rough. Energies are electronic, with no zero-point energy unless they say so. The slab is Al32Co32, with its lowest 32 atoms held, in a cell of 0.91 nm² by 22.5 Å, with a dipole correction. Its k-mesh is 2×2 shifted for structures and 3×3 shifted for energies, which are extrapolated from a Gaussian smearing of 0.2 eV. Each energy had a search for lower electronic states. rev-vdW-DF2's also tested for a magnet, and the other methods have spin only where it found one. Wavenumbers are with the slab held still, so by the reduced mass the stretch of a bond to one of its atoms is too low, by up to about half where that atom is much the lighter. Reactants and products are each at their lowest found, and apart, from runs that aren't among those timed here. Atoms count as bonded within 1.22 times the sum of their covalent radii plus 0.1 Å, and hollows of different stacking aren't told apart.", "search": "The learned potential PET-MAD began 18 scans and 40 guesses with the bonds half made, and refined the lowest, which it also tried at 24 other places. Another learned potential climbed from 32 copies of the lowest tops. DFT tried 3 of the lowest paths, and a lower one may exist. Moves between sites and conformers are taken to be faster than the step. One calculator jumped between all these structures, which is the likely cause of any warning on its trajectory's energy.", "known_errors": ["Against 15 barriers of small molecules on Ru, Rh, Ir and NiAl, derived from measurements (three are those of functionals that match molecular beams, one of them RPBE), the mean absolute error was 0.41 eV (46% of the mean size) in rev-vdW-DF2, 0.50 (55%) in r²SCAN+rVV10, 0.35 (39%) in optB88-vdW and 0.16 (18%) in RPBE. On average rev-vdW-DF2 put the 7 from the gas 0.56 eV (77%) too low, the 5 splittings on the surface 0.29 eV (31%) too low and the 3 recombinations 0.28 eV (22%) too high. In rev-vdW-DF2, 29 differences between them of over 0.2 eV (0.87 on average) were 58% off, and 86% had the right sign. So rev-vdW-DF2 missed our pass mark (0.2 eV and 25%, with differences under 50% off and 85% right in sign). RPBE met it. Trends between faces are barely tested. No measured case had a halogen, a precursor or a large ligand, or was on Mo or a silicide.", "In all 26 whole reactions that were checked against tabulated enthalpies (of metal halides, carbonyls and RuO₄), all four methods put the way from the gaseous precursor to the film too far uphill, by a mean 1.6 to 1.9 eV a molecule (47% to 57% of the mean size). Their spread doesn't show this error, and how it's shared among the steps is unknown.", "A random 162 steps were searched again on PET-MAD alone, about three times as hard and from another seed. In rev-vdW-DF2 its top was over 0.1 eV lower (about 14% of a typical barrier) in 24, and that much higher in 11. Only 10 of the lower ones were converged saddles that lead to the products, and those were at most 0.5 eV lower.", "As a test of the program alone, VASP made r²SCAN+rVV10 single points on the same structures for 1099 steps of smaller fragments without spin. Its barriers differed from our DFT code's by a mean 0.004 eV (0.6% of their mean size), and by at most 0.03."], "outcome": "The top is a saddle that was converged on DFT's forces, with a negative curvature along its mode. DFT relaxations from its two sides gave the structures before and after it. Those could stop at 0.05 eV/Å, so either may be a shelf and no true minimum.", "top_above_the_reactants_eV": {"optB88-vdW": 0.06, "RPBE": 0.01}, "reaction_energy_eV": {"rev-vdW-DF2": -0.32, "r²SCAN+rVV10": -0.37, "optB88-vdW": -0.31, "RPBE": -0.34, "range": "0.06 eV, 18% of their mean size (0.06 eV without RPBE)", "signs": "agree"}, "rates": {"about": "By transition-state theory, at kT/h over the highest in free energy of the top and the two sides, with no tunnelling, diffusion or count of equivalent paths. Where two fragments meet, a constant is per site, and is to be multiplied by both coverages. The adsorbate's atoms vibrate harmonically on a rigid slab, with imaginary modes and those under 50 cm⁻¹ raised to that, which understates the entropy of what is loosely bound.", "°C": [200, 300, 400], "forward": {"rev-vdW-DF2_zero_point_change_to_the_top_eV": -0.05, "rev-vdW-DF2_prefactor_over_the_top_at_300_°C_per_s": "9.5e+12", "log10_rate_constant_per_s": {"rev-vdW-DF2": [12.9, 12.9, 13.0], "r²SCAN+rVV10": [12.9, 13.0, 13.0], "optB88-vdW": [12.8, 12.9, 12.9], "RPBE": [13.0, 13.1, 13.1], "range": [0.2, 0.2, 0.2], "range_without_RPBE": [0.1, 0.1, 0.1]}}, "backward": {"rev-vdW-DF2_zero_point_change_to_the_top_eV": -0.03, "rev-vdW-DF2_prefactor_over_the_top_at_300_°C_per_s": "1.2e+13", "log10_rate_constant_per_s": {"rev-vdW-DF2": [9.4, 10.1, 10.6], "r²SCAN+rVV10": [8.9, 9.7, 10.3], "optB88-vdW": [9.4, 10.1, 10.6], "RPBE": [9.3, 10.0, 10.6], "range": [0.5, 0.4, 0.3], "range_without_RPBE": [0.5, 0.4, 0.3]}}}, "in_rev-vdW-DF2": {"apart": {"CoHCl*": "Co to 2 Al and 2 Co; H to 1 Co", "CoCl*": "Co to 2 Al and 2 Co", "H*": "H to 2 Co"}, "along_the_path": {"before": {"eV_against_the_top_on_the_structures_mesh": -0.06, "parting_Co1–H3_Å": 1.75, "bonded": "Co to 2 Al and 2 Co; H to 1 Co"}, "top": {"eV_against_the_top_on_the_structures_mesh": 0.0, "parting_Co1–H3_Å": 2.19, "bonded": "Co to 2 Al and 2 Co; H to 1 Co"}, "after": {"eV_against_the_top_on_the_structures_mesh": -0.28, "parting_Co1–H3_Å": 3.02, "bonded": "Co to 2 Al and 2 Co; H to 2 Co"}}, "at_the_top": {"bonds_to_the_slab_Å": {"Co1–Co(s)": [2.25, 2.29], "Co1–Al(s)": [2.6, 2.6], "H3–Co(s)": [1.54]}, "own_bonds_Å": {"Co1–Cl2": 2.09}, "bader_charge_e": -0.69, "bader_charges_e": {"Co1": 0.07, "Cl2": -0.5, "H3": -0.26}, "work_function_eV": {"clean": 5.0, "with_it": 5.69}, "d_band_centre_of_the_bonded_atoms_when_clean_eV": -0.72, "moment_of_the_cell_μB": 3.52, "largest_move_of_a_slab_atom_Å": 0.09, "wavenumbers_cm-1": "432i 27 39 114 143 170 276 425 1728", "structure_Å": "Co1 0.00 0.00 1.61; Cl2 -0.30 -0.47 3.63; H3 0.96 1.93 1.22; Al(s) -1.67 1.19 0.01; Al(s) 1.70 -1.18 0.03; Co(s) 0.88 1.20 -0.13; Co(s) -0.80 -1.15 -0.15"}}, "doubts": ["Some of these results are doubtful; see the notes after them."], "notes_on_the_results": {"doubts": ["CoHCl* has a moment, but r²SCAN+rVV10 would make the whole slab a magnet. So that method ran without spin, and its energy includes rev-vdW-DF2's change with spin, of -0.54 eV.", "CoHCl* had the program's warning on its electronic state: unconfirmed state.", "CoCl* has a moment, but r²SCAN+rVV10 would make the whole slab a magnet. So that method ran without spin, and its energy includes rev-vdW-DF2's change with spin, of -0.49 eV.", "CoCl* had the program's warning on its electronic state: lower energy magnetic state.", "The top has a moment, but r²SCAN+rVV10 would make the whole slab a magnet. So that method ran without spin, and its energy includes rev-vdW-DF2's change with spin, of -0.66 eV.", "The top had the program's warning on its electronic state: unconfirmed state."]}, "run_times": ["a search for a fragment's poses with the learned potential PET-MAD (67 atoms): 151 s on 16 vCPUs (AMD EPYC).", "a search for a step's saddles with the learned potential PET-MAD (67 atoms): 385 s on 16 vCPUs (AMD EPYC).", "rev-vdW-DF2 search for a saddle and its ends in our DFT code, with the learned potential PET-MAD choosing the steps, 2 runs (67 atoms): 706 to 1,193 s each on 16 vCPUs (AMD EPYC).", "rev-vdW-DF2 relaxation of a slab in our DFT code (64 atoms): 17 s on 16 vCPUs (AMD EPYC).", "rev-vdW-DF2 single point on a slab in our DFT code, with a search for lower electronic states, 4 runs (64 to 67 atoms): 11 to 412 s each on 16 vCPUs (AMD EPYC).", "r²SCAN+rVV10 single point on a slab in our DFT code, with a search for lower electronic states, 2 runs (64 to 67 atoms): 62 to 151 s each on 16 vCPUs (AMD EPYC).", "optB88-vdW single point on a slab in our DFT code, with a search for lower electronic states, 2 runs (64 to 67 atoms): 23 to 844 s each on 16 vCPUs (AMD EPYC).", "RPBE single point on a slab in our DFT code, with a search for lower electronic states, 2 runs (64 to 67 atoms): 15 to 544 s each on 16 vCPUs (AMD EPYC).", "searches for saddles and their ends with a learned potential, and not DFT (67 atoms): 10 s on one shared H100.", "rev-vdW-DF2 force constants of an adsorbate by finite differences in our DFT code (67 atoms): 413 s on 16 vCPUs (AMD EPYC)."]}